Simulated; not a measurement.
{"formula": "K3Ag(SO4)2", "space_group": "P-3m1", "property": "effective masses", "method": {"name": "r²SCAN without spin–orbit coupling or phonons, as the bare bands' conductivity masses, averaged over each edge's carriers at 300 K", "program": "The DFT code and BoltzTraP2 26.3.1", "known_error": "We have no test on bands as narrow as its holes', whose masses depend strongly on the functional, and whose real carriers often hop as small polarons, while in our tests the electrons' masses of 12 semiconductors were 8% off HSE06's."}, "notes": ["A carrier's mass is the harmonic mean over directions.", "The distance to the next band is the least at one k-point, among the states within 0.1 eV of the edge.", "The remaining notes are on the crystal's structure and ground state.", "r²SCAN puts Cu's and Ag's filled d levels too high, so such a compound's gap is typically 0.8 to 1.5 eV too narrow, and can close."], "structure": {"cell": {"a": 5.709, "c": 7.393}, "sites": [["K", "1a", 0, 0, 0], ["K", "2d", "1/3", "2/3", 0.3297], ["Ag", "1b", 0, 0, 0.5], ["S", "2d", "1/3", "2/3", 0.7803], ["O", "2d", "1/3", "2/3", 0.978], ["O", "6i", 0.192, 0.808, 0.7094]], "relaxed_in": "r²SCAN", "starting_structure": "a calculated one, made by putting other elements into a structure from the Materials Project or the Crystallography Open Database and relaxing it with the learned potential PET-OMat"}, "values": {"electron_mass_mₑ": 0.64, "electron_masses_by_direction_mₑ": {"in the ab plane": 0.57, "along c": 0.81}, "electron_density_of_states_mass_mₑ": 0.63, "effective_density_of_conduction_states_at_300_K_per_cm3": 1.2e+19, "conduction_bottom_at": "Γ", "distance_to_the_next_conduction_band_eV": 2.94, "hole_mass_mₑ": 4.9, "hole_masses_by_direction_mₑ": {"in the ab plane": 4.3, "along c": 6.8}, "hole_density_of_states_mass_mₑ": 16, "effective_density_of_valence_states_at_300_K_per_cm3": 1.6e+21, "valence_top_at": "A", "distance_to_the_next_valence_band_eV": 0.0}, "ground_state": {"method": "r²SCAN", "program": "dft", "energy_above_hull_meV_per_atom": 19, "magnetic_order": "none"}, "notes_on_the_results": {"notes": ["Two bands meet at the valence top, to within 5 meV."]}, "run_times": {"this_property": ["r²SCAN single point with band energies, 2 runs (14 atoms, 48 k-points): 7 s (bands at 38 k-points) and 11 s (bands at 1 k-point) on 4 vCPUs.", "r²SCAN single point with band energies, 4 runs (14 atoms, 48 k-points): from 6 s (bands at 233 k-points) to 12 s (bands at 320 k-points) on 16 vCPUs, summing to 35 s.", "BoltzTraP2, band interpolation and Boltzmann transport (14 atoms, 5 bands, 461 irreducible k-points): 6 s on 4 vCPUs (AMD EPYC).", "Together these used 11 vCPU-minutes."]}}